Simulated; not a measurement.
{"formula": "PdPtAu2", "space_group": "R3m", "property": "electric field gradients and quadrupole couplings", "method": {"name": "r²SCAN", "program": "our DFT code", "known_error": "These runs use's own PAW data, which differ from the ground state's."}, "notes": ["The gradients are for atoms at rest. Vzz is the tensor's principal value of largest size. A coupling is the size of eQVzz/h, for the isotope's tabulated quadrupole moment Q (Stone, IAEA, INDC(NDS)-0833, 2021). A site's number counts its element's sites in the structure's order.", "Spin–orbit coupling is left out, which can move the gradients at and beside Pt and Au. In our tests it moved some heavy elements' by next to nothing, and Bi's in Bi₂Se₃ by over half.", "We haven't compared a gradient at Pt with measurement, so the known error doesn't cover it."], "caution": "Some of these results are doubtful; see the notes after them.", "values": {"sites": {"Pd": {"Vzz_1e21_V_per_m2": -3.07, "asymmetry": 0.0, "isotope": "105Pd", "quadrupole_coupling_size_MHz": 49.0, "highest_NQR_line_MHz": 14.7}, "Pt": {"Vzz_1e21_V_per_m2": -8.69, "asymmetry": 0.0}, "Au1": {"Vzz_1e21_V_per_m2": -1.14, "asymmetry": 0.0, "Vzz_axis": "along c", "isotope": "197Au", "quadrupole_coupling_size_MHz": 15.1, "highest_NQR_line_MHz": 7.55}, "Au2": {"Vzz_1e21_V_per_m2": -1.65, "asymmetry": 0.0, "Vzz_axis": "along c", "isotope": "197Au", "quadrupole_coupling_size_MHz": 21.8, "highest_NQR_line_MHz": 10.9}}}, "structure": {"cell": {"a": 2.822, "c": 28.309}, "sites": [["Pd", "3a", 0, 0, 0], ["Pt", "3a", 0, 0, 0.1672], ["Au", "3a", 0, 0, 0.4156], ["Au", "3a", 0, 0, 0.585]], "relaxed_in": "r²SCAN", "starting_structure": "a calculated one from the Alexandria database"}, "ground_state": {"method": "r²SCAN", "program": "our DFT code", "energy_above_hull_meV_per_atom": 66, "magnetic_order": "none"}, "notes_on_the_results": {"notes": ["By Löwdin's projections in our DFT code, Au1's d orbitals hold 9.74 electrons, and dxy + dx²−y² − (dxz + dyz)/2 − dz² is +0.01, with z along the axis of Vzz; Au2's d orbitals hold 9.74 electrons, and dxy + dx²−y² − (dxz + dyz)/2 − dz² is +0.01, with z along the axis of Vzz. These counts move charge from anions to cations, so they compare only between sites with like neighbours, and to about 0.03 electron. A positive imbalance makes Vzz more positive, but uneven p orbitals, which aren't counted, often outweigh it.", "The gradient at Pd and Pt is what is left of large parts that cancel. In our repeats of gradients over 0.3 × 10²¹ V/m² that passed our other checks, our DFT code's and VASP's sizes differed by over a quarter at 3 of 36 sites of Pd.", "The gradient at Au1 and Au2 is less sure than the known error says. Those of linear gold(I) were 11 to 38% too small, and those of square-planar gold(III) up to 1.9 mm/s off, most of all where the measured one is near zero.", "At Pd and Pt, a coarser mesh of k-points may change the gradient by up to a quarter, or by 0.04 × 10²¹ V/m² where it is small."]}, "run_times": {"this_property": ["Our DFT code, r²SCAN single point with electric field gradients (4 atoms, 16,000 k-points): 3.4 min on 4 vCPUs (Intel Xeon).", "Our DFT code, r²SCAN single point with electric field gradients on a coarser k-mesh as a check (4 atoms, 6,912 k-points): 56 s on 4 vCPUs (Intel Xeon).", "Our DFT code, r²SCAN single point (4 atoms, 3,456 k-points): 59 s on 4 vCPUs (Intel Xeon).", "Together these used 21 vCPU-minutes."]}}